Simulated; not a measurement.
{"reaction": "[Cu(H₂O)₄]⁺ + C₅H₇O₂⁻ ⇌ [Cu(C₅H₇O₂)(H₂O)] + 3 H₂O", "what": "Binding of C₅H₇O₂⁻, to give Cu(I) with 1 × acetylacetonate, at a net charge of 0", "ligand": {"name": "acetylacetonate", "as_a_neutral_molecule": "C₅H₈O₂", "SMILES_without_its_movable_protons,_and_with_its_donors_numbered": "CC(=[O:1])[CH-:3]C(C)=[O:2]"}, "about": "An equilibrium in water at 25 °C and infinite dilution, of the sort that decides what wet etches, cleans and polishes dissolve and keep in solution. A complex here has one central atom, and is given in its lowest form found, with whatever number of bound waters that has. Ions and ligands are crossed to fill series, so many of these species would really precipitate, polymerise or react further, or form too slowly to be seen, and none of that is considered.", "series": ["Binding of C₅H₇O₂⁻, to give M(I) with 1 × acetylacetonate, at a net charge of 0", "Binding of L, with a charge of −1, to give Cu(I) with 1 × L, at a net charge of 0", "Binding of C₅H₇O₂⁻, to give Cu(I) with n × acetylacetonate, at a net charge of +1 − n"], "method": {"solvent": "There are two models of the water, both inside a continuum. The fuller one gives each solute 12 explicit outer waters, beyond any that are bound to its centre. The other has no outer waters. The continuum has no hydrogen bonds, and hydrates small or highly charged ions too weakly, so without outer waters a reaction that neutralises charge is often too favourable by many powers of ten.", "structures": "The learned potential OrbMol-v2, with a cheap continuum and corrections from DFT, searched the number of bound waters, the donors, the protons' places, the shape and the conformation. The lowest forms were then relaxed in B3LYP-D4 by PySCF, in C-PCM water with SMD's radii, with def2-SVP on H to F, def2-TZVP on heavier atoms (less the main groups' f functions), and diffuse functions on N, chalcogens and halogens. They were ranked by their free energy in ωB97M-V, the main method, less 8 kJ/mol for each bound water, which is our estimate of its gain from outer waters. The lowest was given outer waters, as were any close second and any likely form with one or two more bound waters, which may last only among outer ones. The lowest of those was then taken, by that method and the potential's vibrations, or by DFT's own where those were in doubt. It's used in every method. The model with no outer waters uses the form from which that cluster was begun, which needn't be its own lowest. Except under its clusters, a species is described below as it is with no outer waters.", "outer_waters": "The learned potential searched about 250 arrangements of the outer waters on that form, and B3LYP-D4 relaxed the whole of the likeliest cluster in which the solute keeps its protons and ligands. Its vibrations are from one-sided differences of DFT's forces, less the potential's estimate of their anharmonic error. A solute X has the chemical potential of X(H₂O)₁₂, less that of (H₂O)₁₂ at a twelfth of the liquid's concentration. One minimum so stands for the liquid's many arrangements. Bound waters may come off as it relaxes, which leaves more than 12 outer ones, and those further ones are subtracted at water's own chemical potential. The solute's conformation isn't searched again among the waters, so it may keep an inner hydrogen bond that they would really open. A free ligand, or an ion with only water's ligands, usually has the mean of two or three independent searches. Any CCSD(T) value with outer waters is ωB97M-V's, plus what CCSD(T) changes in the reaction without them, in which each proton is for this counted as H₃O⁺ less H₂O. There is none if a species has another form among the waters.", "free_energies": "All methods share the terms for nuclear motion: a rigid rotor with B3LYP-D4's unscaled harmonic vibrations, from differences of its forces, with Grimme's free-rotor entropy for modes under about 100 cm⁻¹. Small imaginary wavenumbers, which waters' nearly free turns often give, count as real. The terms include the spin's multiplicity and the symmetry number, which for a complex and its clusters is that of its donors on the nearest ideal polyhedron, halved if it's chiral and its ligand isn't. A linear complex has the whole molecule's, if that is larger. Other forms, conformers and orbital degeneracy aren't counted. Solutes are at 1 mol/L, and water is the pure liquid.", "energies": "Final energies are single points by PySCF, in the def2-TZVPD basis with density fitting, in SMD's continuum of water at 25 °C, with SMD18's radii for Br and I and at least 2 Å for each metal. Elements past Kr have def2's scalar-relativistic core potentials, and there is no other relativity, no spin–orbit coupling and no counterpoise correction. The second continuum is C-PCM, with 1.2 times the van der Waals radii (1.32 Å for H, and at least 2.4 Å for metals) and no surface tensions. The values in a vacuum are on the same structures. There most ions with two or more negative charges don't bind their last electrons, which only the basis holds in. CCSD(T) is a composite estimate of its basis limit in a vacuum, with ωB97M-V's solvation energy added: Hartree–Fock in quadruple zeta, MP2's correlation extrapolated from triple and quadruple zeta (both by PySCF), and Psi4's DLPNO-CCSD(T) less its local MP2 in triple zeta, with its normal cut-offs, but for a tight one on pairs and looser ones on triples. The bases are jun-cc-pV(n+d)Z for H, B to F and Al to Cl, cc-pwCVnZ for the d block, and aug-cc-pwCVnZ less its highest diffuse shell for the heavier p block, with core potentials from Cu on. The d block's outer cores and the heavier p block's d shells are correlated, and other cores are frozen. On 14 small reactions of ours, the local approximation was 0.014 eV (0.6% of their mean size) from canonical CCSD(T) on average, and at most 0.04 eV (3%), and bound every complex a little too weakly.", "water": "With outer waters, a water molecule's chemical potential is the step from (H₂O)₁₂ to (H₂O)₁₃, by the means of about 16 searches of each. Without them, it's that of one molecule in the continuum, at 55.34 mol/L.", "properties": "Charges, spins and Wiberg's bond orders are of ωB97M-V's orbitals in SMD, in intrinsic atomic orbitals that are built on the free atoms' Hartree–Fock orbitals. The frontier levels are that calculation's too, where the lowest empty one is often a diffuse state, and the dipole is about the centre of mass.", "tests": "Of 464 species that were searched again with twice the starts, 13 came out over 14 kJ/mol lower with outer waters, which is 2.5 powers of ten in a constant, and 13 as much higher. The largest fall was 25 kJ/mol. Of 925 searches of outer waters on ions that had several, 1 ended over 25 kJ/mol above their middle one, or the lower of two. Such a stray is left out, but wouldn't be noticed in a complex with a ligand, which nearly always has only one. In 189 reactions with no outer waters, ωB97M-V/def2-QZVPPD was 2.9 kJ/mol from the main method on average (4.2% of their free energies' mean size). In 189 reactions with no outer waters, ωB97M-V by Psi4 was 0.9 kJ/mol from the main method on average (1.3% of their free energies' mean size).", "runs": "The runs below include those on rival forms, whose warnings needn't apply to the forms that are used."}, "results": [{"model": "with 12 outer waters", "equation": "[Cu(H₂O)₄]⁺ + C₅H₇O₂⁻ ⇌ [Cu(C₅H₇O₂)(H₂O)] + 3 H₂O", "known_error": "Against 553 binding constants that were measured, or follow from measured constants, ωB97M-V's values with 12 outer waters were 2.5 powers of ten off on average (50% of their mean size), with a mean error of +1.8. The other methods' average misses were: PBE0-D3(BJ) 3.3, r²SCAN-D4 2.9, CCSD(T) 2.5 (on 131). Between like-charged cases that differ only in the ion or the ligand, the 2741 changes were off by 67% of their measured mean size, and 92% of the 1754 of a power of ten or more had the right sign. Within one oxidation state, the 2708 changes were off by 67% of their measured mean size, and 92% of the 1736 of a power of ten or more had the right sign. The check of ωB97M-V, whose marks were 2 powers of ten, 50% and 85%, was missed. For the 172 with a ligand that we class, like this one, as binding by two donors, the mean error was +2.3, with a standard deviation of 1.8. For the 47 with this case's charges, the mean error was +0.0, with a standard deviation of 2.1. For the 5 with this ion, the mean error was −1.1, with a standard deviation of 1.3. For the 27 with this ligand, the mean error was +2.8, with a standard deviation of 1.5.", "scatter": "Independent searches of one solute's outer waters scatter by about 6 kJ/mol, which here is a standard deviation of about 1.4 in the value.", "log₁₀ K of binding": {"ωB97M-V": 5.3, "PBE0-D3(BJ)": 7.5, "r²SCAN-D4": 7.9, "CCSD(T)": 7.6}, "agreement": "The 4 methods agree in sign, and span 2.6, or 49% of ωB97M-V's value. They share the structures and the model of the water, whose errors aren't in that spread."}, {"model": "with no outer waters", "equation": "[Cu(H₂O)₄]⁺ + C₅H₇O₂⁻ ⇌ [Cu(C₅H₇O₂)(H₂O)] + 3 H₂O", "known_error": "Against 553 binding constants that were measured, or follow from measured constants, ωB97M-V's values with no outer waters were 9.3 powers of ten off on average (185% of their mean size), with a mean error of +9.3. The other methods' average misses were: PBE0-D3(BJ) 10.0, r²SCAN-D4 10.1, LC-ωPBE-D3(BJ) 10.4, CCSD(T) 9.1 (on 188). Between like-charged cases that differ only in the ion or the ligand, the 2741 changes were off by 121% of their measured mean size, and 93% of the 1754 of a power of ten or more had the right sign. Within one oxidation state, the 2708 changes were off by 120% of their measured mean size, and 93% of the 1736 of a power of ten or more had the right sign. The check of ωB97M-V, whose marks were 2 powers of ten, 50% and 85%, was missed. For the 172 with a ligand that we class, like this one, as binding by two donors, the mean error was +9.8, with a standard deviation of 4.6. For the 47 with this case's charges, the mean error was +7.4, with a standard deviation of 4.2. For the 5 with this ion, the mean error was +1.9, with a standard deviation of 2.8. For the 27 with this ligand, the mean error was +10.1, with a standard deviation of 3.0.", "log₁₀ K of binding": {"ωB97M-V": 11.0, "PBE0-D3(BJ)": 11.4, "r²SCAN-D4": 12.6, "LC-ωPBE-D3(BJ)": 12.6, "CCSD(T)": 13.3}, "agreement": "The 5 methods agree in sign, and span 2.3, or 21% of ωB97M-V's value. They share the structures and the model of the water, whose errors aren't in that spread.", "in_another_continuum": {"ωB97M-V in C-PCM": 12.9}}], "free_energy's_parts_kJ_per_mol": {"ωB97M-V energy in a vacuum": -417.8, "ωB97M-V SMD solvation": 381.3, "B3LYP-D4 nuclear motion, with spin and symmetry": -26.4, "total with no outer waters": -62.9, "ωB97M-V change to the model with outer waters": 32.6, "total with 12 outer waters": -30.3}, "species": [{"species": "[Cu(H₂O)₄]⁺", "spin": "singlet", "coordination_number": 4, "shape": "tetrahedral", "bonds_to_the_centre": [{"donor": "H₂O", "B3LYP-D4_lengths_Å": [2.13, 2.135, 2.158, 2.171], "ωB97M-V_bond_orders": [0.12, 0.11, 0.1, 0.1]}], "ωB97M-V_charges_e": {"Cu": 0.76, "H₂O, on average": 0.06}, "most_positive_proton": {"on": "O", "ωB97M-V_charge_e": 0.43, "B3LYP-D4_bond_length_Å": 0.97}, "ωB97M-V_levels_eV": {"highest filled": -8.526, "lowest empty": 0.333}, "ωB97M-V_dipole_D": 4.19, "ωB97M-V_SMD_solvation_energy_kJ_per_mol": -285.2, "CCSD_T1_diagnostic": 0.0129, "B3LYP-D4_zero_point_energy_kJ_per_mol": 247.7, "B3LYP-D4_symmetric_stretch_of_the_bonds_to_the_centre_cm⁻¹": 277, "symmetry_number": 12, "searched": {"relaxations by the learned potential": 264, "constitutions ranked by DFT": 9, "forms that DFT began to relax": 6}, "other_forms": [{"form": "[Cu(H₂O)₃]⁺", "spin": "singlet", "shape": "T-shaped", "donors": {"H₂O": 3}, "free_energy_above_it_with_no_outer_waters_kJ_per_mol": {"ωB97M-V": -3.2, "PBE0-D3(BJ)": -3.8, "r²SCAN-D4": -4.4, "LC-ωPBE-D3(BJ)": -6.5}}, {"form": "[Cu(H₂O)₂]⁺", "spin": "singlet", "shape": "linear", "donors": {"H₂O": 2}, "free_energy_above_it_with_no_outer_waters_kJ_per_mol": {"ωB97M-V": -0.9, "PBE0-D3(BJ)": -2.3, "r²SCAN-D4": 0.8, "LC-ωPBE-D3(BJ)": -6.2}}], "forms_compared_with_outer_waters": {"about": "Each is from its own search, and as DFT left it. Their free energies are by ωB97M-V and the learned potential's vibrations, and are unsure by about 10 kJ/mol. ", "forms": [{"form": "[Cu(H₂O)₄]⁺", "spin": "singlet", "shape": "tetrahedral", "donors": {"H₂O": 4}, "free_energy_kJ_per_mol": 0}, {"form": "[Cu(H₂O)₃]⁺", "spin": "singlet", "shape": "trigonal planar", "donors": {"H₂O": 3}, "free_energy_kJ_per_mol": 6}]}, "its_clusters_with_outer_waters": [{"hydrogen_bonds_given_to_the_outer_waters": 8, "hydrogen_bonds_taken_from_them": 4, "ωB97M-V_charge_on_them_e": 0.31, "B3LYP-D4_bonds_to_the_centre_Å": {"H₂O": [2.062, 2.175, 2.176, 2.201]}, "ωB97M-V_chemical_potential_less_that_with_no_outer_waters_kJ_per_mol": -1.8}, {"hydrogen_bonds_given_to_the_outer_waters": 8, "hydrogen_bonds_taken_from_them": 4, "ωB97M-V_charge_on_them_e": 0.32, "B3LYP-D4_bonds_to_the_centre_Å": {"H₂O": [2.064, 2.183, 2.183, 2.208]}, "ωB97M-V_chemical_potential_less_that_with_no_outer_waters_kJ_per_mol": -3.8}]}, {"species": "C₅H₇O₂⁻", "spin": "singlet", "ωB97M-V_most_negative_donor's_charge_e": -0.73, "ωB97M-V_levels_eV": {"highest filled": -7.917, "lowest empty": 1.159}, "ωB97M-V_dipole_D": 3.38, "ωB97M-V_SMD_solvation_energy_kJ_per_mol": -252.1, "CCSD_T1_diagnostic": 0.0166, "B3LYP-D4_zero_point_energy_kJ_per_mol": 285.4, "symmetry_number": 1, "searched": {"relaxations by the learned potential": 176, "constitutions ranked by DFT": 1, "forms that DFT began to relax": 3}, "its_clusters_with_outer_waters": [{"hydrogen_bonds_given_to_the_outer_waters": 0, "hydrogen_bonds_taken_from_them": 6, "ωB97M-V_charge_on_them_e": -0.41, "ωB97M-V_chemical_potential_less_that_with_no_outer_waters_kJ_per_mol": -14.3}, {"hydrogen_bonds_given_to_the_outer_waters": 0, "hydrogen_bonds_taken_from_them": 5, "ωB97M-V_charge_on_them_e": -0.37, "ωB97M-V_chemical_potential_less_that_with_no_outer_waters_kJ_per_mol": -11.1}, {"hydrogen_bonds_given_to_the_outer_waters": 0, "hydrogen_bonds_taken_from_them": 5, "ωB97M-V_charge_on_them_e": -0.37, "ωB97M-V_chemical_potential_less_that_with_no_outer_waters_kJ_per_mol": -7.1}]}, {"species": "[Cu(C₅H₇O₂)(H₂O)]", "spin": "singlet", "coordination_number": 3, "shape": "distorted T-shaped", "opposite_each_other": ["H₂O and carbonyl O of C₅H₇O₂"], "bonds_to_the_centre": [{"donor": "carbonyl O of C₅H₇O₂", "B3LYP-D4_lengths_Å": [1.943, 2.105], "ωB97M-V_bond_orders": [0.2, 0.1]}, {"donor": "H₂O", "B3LYP-D4_lengths_Å": [1.986], "ωB97M-V_bond_orders": [0.16]}], "ωB97M-V_charges_e": {"Cu": 0.74, "C₅H₇O₂": -0.83, "H₂O": 0.09}, "most_positive_proton": {"on": "O", "ωB97M-V_charge_e": 0.44, "B3LYP-D4_bond_length_Å": 0.971}, "ωB97M-V_levels_eV": {"highest filled": -8.045, "lowest empty": 0.625}, "ωB97M-V_dipole_D": 4.13, "ωB97M-V_SMD_solvation_energy_kJ_per_mol": -63.6, "CCSD_T1_diagnostic": 0.0185, "B3LYP-D4_zero_point_energy_kJ_per_mol": 354.1, "symmetry_number": 1, "searched": {"relaxations by the learned potential": 660, "constitutions ranked by DFT": 53, "forms that DFT began to relax": 10}, "other_forms": [{"form": "[Cu(C₅H₇O₂)(H₂O)₂]", "spin": "singlet", "shape": "tetrahedral", "donors": {"carbonyl O of C₅H₇O₂": 2, "H₂O": 2}, "free_energy_above_it_with_no_outer_waters_kJ_per_mol": {"ωB97M-V": 12.8, "PBE0-D3(BJ)": 13.9, "r²SCAN-D4": 11.0, "LC-ωPBE-D3(BJ)": 16.1}}, {"form": "[Cu(C₅H₇O₂)(H₂O)₂]", "spin": "singlet", "shape": "T-shaped", "donors": {"C of C₅H₇O₂": 1, "H₂O": 2}, "free_energy_above_it_with_no_outer_waters_kJ_per_mol": {"ωB97M-V": 24.4, "PBE0-D3(BJ)": 21.0, "r²SCAN-D4": 22.4, "LC-ωPBE-D3(BJ)": 21.9}}], "B3LYP-D4_harmonic_wavenumbers_cm⁻¹": "23 56 61 78 96 106 142 156 168 204 252 362 396 412 432 558 572 592 668 672 804 941 950 1024 1026 1031 1036 1222 1272 1355 1359 1388 1425 1425 1429 1448 1541 1581 1596 3030 3030 3104 3105 3148 3150 3205 3752 3821", "B3LYP-D4_atoms_Å": "Cu 0.000 0.000 0.000; C 2.742 -1.909 -2.833; C 1.588 -1.667 -1.885; O 1.534 -0.515 -1.346; C 0.664 -2.720 -1.669; C -0.471 -2.712 -0.838; C -1.323 -3.957 -0.760; O -0.874 -1.731 -0.116; H 2.701 -1.170 -3.650; H 3.692 -1.746 -2.298; H 2.737 -2.920 -3.261; H 0.855 -3.646 -2.211; H -1.365 -4.305 0.286; H -0.946 -4.769 -1.395; H -2.355 -3.712 -1.060; O 0.128 1.874 0.642; H -0.288 2.063 1.499; H 1.033 2.223 0.711", "forms_compared_with_outer_waters": {"about": "Each is from its own search, and as DFT left it. Their free energies are by ωB97M-V and the learned potential's vibrations, and are unsure by about 10 kJ/mol. ", "forms": [{"form": "[Cu(C₅H₇O₂)(H₂O)]", "spin": "singlet", "shape": "trigonal planar", "donors": {"carbonyl O of C₅H₇O₂": 2, "H₂O": 1}, "free_energy_kJ_per_mol": 0}, {"form": "[Cu(C₅H₇O₂)(H₂O)₂]", "spin": "singlet", "shape": "tetrahedral", "donors": {"carbonyl O of C₅H₇O₂": 2, "H₂O": 2}, "free_energy_kJ_per_mol": 2}]}, "its_clusters_with_outer_waters": [{"hydrogen_bonds_given_to_the_outer_waters": 2, "hydrogen_bonds_taken_from_them": 5, "ωB97M-V_charge_on_them_e": -0.07, "B3LYP-D4_bonds_to_the_centre_Å": {"carbonyl O of C₅H₇O₂": [1.982, 2.083], "H₂O": [1.954]}, "ωB97M-V_chemical_potential_less_that_with_no_outer_waters_kJ_per_mol": -8.2}], "the_first_cluster's_B3LYP-D4_atoms_Å": "Cu 0.000 0.000 0.000; C 2.903 -2.277 -2.357; C 1.624 -1.902 -1.654; O 1.599 -0.745 -1.107; C 0.548 -2.815 -1.652; C -0.698 -2.664 -1.022; C -1.726 -3.756 -1.147; O -1.054 -1.649 -0.310; H 3.132 -1.517 -3.121; H 3.732 -2.261 -1.630; H 2.853 -3.267 -2.828; H 0.704 -3.748 -2.192; H -1.975 -4.137 -0.143; H -1.385 -4.587 -1.776; H -2.653 -3.333 -1.568; O -0.035 1.842 0.650; H -0.589 2.030 1.464; H 0.869 2.248 0.768; O 3.856 2.111 -3.183; H 3.779 3.075 -3.128; H 2.934 1.786 -3.353; O -2.001 -2.256 2.196; H -1.214 -2.597 2.647; H -1.696 -2.047 1.280; O 1.404 0.974 -3.457; H 0.609 1.561 -3.480; H 1.354 0.483 -2.615; O -1.696 2.369 2.645; H -2.405 2.788 2.102; H -2.096 1.518 2.936; O -3.003 -0.001 3.262; H -3.312 -0.183 4.162; H -2.600 -0.849 2.930; O -3.287 -0.034 -1.012; H -2.597 -0.677 -0.746; H -3.824 0.127 -0.203; O 2.454 2.757 0.869; H 2.586 3.620 0.449; H 2.960 2.110 0.303; O -0.810 2.597 -3.638; H -0.567 3.526 -3.767; H -1.295 2.576 -2.773; O 3.728 0.918 -0.656; H 3.874 1.362 -1.522; H 3.010 0.264 -0.840; O -4.726 0.687 1.265; H -5.634 0.384 1.415; H -4.206 0.400 2.058; O -3.712 3.276 0.923; H -3.186 3.117 0.109; H -4.216 2.439 1.035; O -2.066 2.426 -1.223; H -1.290 2.332 -0.628; H -2.491 1.530 -1.203"}], "run_times": ["a search by a learned potential (OrbMol-v2, with a cheap continuum), with single points by B3LYP-D4 in C-PCM water in PySCF, 3 runs (3 to 16 atoms): 18 to 142 s each on 8 vCPUs (AMD EPYC).", "relaxation of the likeliest forms by B3LYP-D4 in C-PCM water, in PySCF, 3 runs (3 to 14 atoms): 17 to 305 s each on 4 vCPUs (AMD EPYC).", "a search by a learned potential (OrbMol-v2, with a cheap continuum), with single points and forces by B3LYP-D4 in C-PCM water in PySCF (13 atoms): 83 s on 8 vCPUs (AMD EPYC).", "vibrations by B3LYP-D4 in C-PCM water, in PySCF, 5 runs (3 to 14 atoms): 5 to 218 s each on 4 vCPUs (AMD EPYC).", "def2-TZVPD single points in PySCF, in four functionals in SMD water, and in ωB97M-V also in C-PCM and a vacuum, 11 runs (3 to 24 atoms): 11 to 847 s each on 4 vCPUs (AMD EPYC, Intel Xeon).", "a search of outer waters by a learned potential (OrbMol-v2, with a cheap continuum), 9 runs (46 to 57 atoms): 643 to 1,177 s each on 32 vCPUs (AMD EPYC, Intel Xeon).", "relaxation with outer waters by B3LYP-D4 in C-PCM water, in PySCF, 9 runs (46 to 57 atoms): 387 to 814 s each on 16 vCPUs (AMD EPYC, Intel Xeon).", "def2-TZVPD single points in PySCF, in three functionals in SMD water, 8 runs (46 to 54 atoms): 637 to 1,541 s each on 16 vCPUs (AMD EPYC, Intel Xeon).", "vibrations with outer waters by B3LYP-D4 in C-PCM water, in PySCF, 12 runs (49 to 54 atoms): 952 to 1,966 s each on 32 vCPUs (AMD EPYC, Intel Xeon).", "a search by a learned potential (OrbMol-v2, with a cheap continuum), with single points by B3LYP-D4 in C-PCM water in PySCF (24 atoms): 394 s on 16 vCPUs (AMD EPYC).", "relaxation of the likeliest forms by B3LYP-D4 in C-PCM water, in PySCF, 2 runs (18 to 24 atoms): 146 to 602 s each on 8 vCPUs (AMD EPYC).", "a search by a learned potential (OrbMol-v2, with a cheap continuum), with single points and forces by B3LYP-D4 in C-PCM water in PySCF, 2 runs (24 atoms): 480 to 498 s each on 16 vCPUs (AMD EPYC).", "vibrations by B3LYP-D4 in C-PCM water, in PySCF, 3 runs (18 to 21 atoms): 216 to 410 s each on 16 vCPUs (AMD EPYC).", "def2-TZVPD single points in PySCF, in three functionals in SMD water (57 atoms): 1,027 s on 32 vCPUs (AMD EPYC)."]}